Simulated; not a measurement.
{"formula": "OsBr5Cl", "space_group": "P-1", "property": "Bader charges", "method": {"name": "r²SCAN+rVV10, with Bader's analysis of the density", "program": "our DFT code", "known_error": "In our tests on over 100 crystals, our DFT code's and VASP's mean charges of an element differed by 0.01 e in the median, and by about 0.3 e at most, in perchlorates, where our DFT code's match a calculation with all the electrons."}, "notes": ["Sites are numbered by element in the order of the structure's list, and are given only where an element's atoms differ by 0.05 e or more.", "A Bader charge is not an oxidation state: in a salt it's usually smaller, and in an alloy it also counts how the atoms share the space.", "Our own script averages the atoms' charges, and gives any maximum of the density on a bond between two like atoms of a non-metal or metalloid to those atoms.", "The values leave out spin–orbit coupling.", "The remaining notes are on the crystal's structure and ground state.", "The ground state's two gaps alone don't show whether spin–orbit coupling has inverted the bands.", "Without a U, the gap in r²SCAN+rVV10 of a compound with moments on an open d shell can be several times too narrow.", "The magnetic orders were compared without spin–orbit coupling, which is strong on Os, and can change which is lowest.", "r²SCAN+rVV10 can choose the wrong magnetic order, or give one to a crystal that really has none."], "values": {"mean_charges_e": {"Os": 1.17, "Br": -0.16, "Cl": -0.38}, "charges_of_unlike_sites_e": {"Os1": 1.37, "Os2": 0.97, "Br1": -0.23, "Br2": -0.28, "Br3": -0.12, "Br4": -0.01, "Br5": -0.15}, "mean_basin_volumes_Å3": {"Os": 15.2, "Br": 31.4, "Cl": 28.6}}, "structure": {"cell": {"a": 6.71, "b": 7.478, "c": 9.076, "alpha": 103.71, "beta": 112.01, "gamma": 86.77}, "sites": [["Os", "1a", 0, 0, 0], ["Os", "1b", 0, 0, 0.5], ["Br", "2i", 0.0568, 0.1467, 0.2954], ["Br", "2i", 0.181, 0.7214, 0.0687], ["Br", "2i", 0.2177, 0.2602, 0.7143], ["Br", "2i", 0.2952, 0.5307, 0.6101], ["Br", "2i", 0.3331, 0.8318, 0.5221], ["Cl", "2i", 0.3222, 0.1365, 0.053]], "relaxed_in": "r²SCAN+rVV10", "starting_structure": "a calculated one from the Alexandria database"}, "ground_state": {"method": "r²SCAN+rVV10", "program": "our DFT code", "energy_above_hull_meV_per_atom": 70, "magnetic_order": "antiferromagnetic"}, "notes_on_the_results": {"notes": ["The basins leave out 2% of the cell, where the density is under 0.001 electrons per bohr³."]}, "run_times": {"this_property": ["Our DFT code, r²SCAN+rVV10 single point with Bader charges (28 atoms, 140 k-points, spin-polarised): 8.1 min on 16 vCPUs (Intel Xeon)."]}}